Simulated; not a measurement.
{"formula": "Pd2AuSb", "space_group": "Fm-3m", "property": "band gap", "method": {"name": "HSE06, without phonons or spin–orbit coupling, but for the values that name the coupling", "program": "dft", "known_error": "In our tests HSE06 closed several narrow gaps, of up to 0.3 eV, and an optical one of 0.75 eV. A zero can also be false where the real crystal has a lower symmetry."}, "structure": {"cell": {"a": 6.515}, "sites": [["Pd", "8c", 0.25, 0.25, 0.25], ["Au", "4a", 0, 0, 0], ["Sb", "4b", 0.5, 0.5, 0.5]], "relaxed_in": "r²SCAN", "starting_structure": "a calculated one from the Alexandria database"}, "values": {"band_gap_eV": 0.0, "band_gap_with_spin_orbit_eV": 0.0}, "ground_state": {"method": "r²SCAN", "program": "dft", "energy_above_hull_meV_per_atom": 65, "band_gap_eV": 0.0, "band_gap_with_spin_orbit_eV": 0.0, "magnetic_order": "none"}, "notes_on_the_results": {"notes": ["When HSE06 is made self-consistent with spin–orbit coupling, there is still no gap."]}, "run_times": {"this_property": ["HSE06 single point with band energies (4 atoms, 6×6×6 k-mesh, bands at 3 k-points): 9 s on 16 vCPUs (AMD EPYC).", "r²SCAN+SOC single point with band energies (4 atoms, 7×7×7 k-mesh, with a search for the band edges over many further k-points): 8 s on 4 vCPUs (AMD EPYC).", "HSE06+SOC single point with band energies (4 atoms, 6×6×6 k-mesh, bands at 2 k-points): 51 s on 16 vCPUs (AMD EPYC).", "Together these used 17 vCPU-minutes."]}}